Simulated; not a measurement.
{"material": "amorphous Zr₅₈Hf₁₅Sc₁₄Ta₁₃ oxide", "nominal_atomic_percent": {"Hf": 5.01, "O": 66.61, "Sc": 4.67, "Ta": 4.34, "Zr": 19.37}, "how_its_cells_were_made": "The learned potential PET-MAD-S 1.6 cooled 6 melts of about 99 atoms (starting temperature 3600 to 4100 K) at 78 to 90 K/ps, with its pressure corrected to DFT's, to 45% of their starting temperature, and then to 300 K in a few ps. VASP, in r²SCAN+rVV10 without spin, then relaxed each glass's atoms and volume at 0 K. Springs kept the hot anions from pairing. So fast a quench leaves more disorder than a real glass has, and the composition may really crystallise or unmix.", "cell": "Number 5 of 6. One cell's values scatter about the glass's.", "atoms_in_the_cell": {"Hf": 5, "O": 66, "Sc": 4, "Ta": 4, "Zr": 20}, "structure": {"method": "A learned potential's quench, last relaxed in r²SCAN+rVV10 by our DFT code.", "cubic_cell_side_angstrom": 10.738, "positions_angstrom": {"Hf": [[7.62, 1.18, 9.15], [2.5, 10.16, 5.36], [5.32, 1.22, 3.18], [9.22, 6.67, 6.43], [4.37, 8.57, 3.17]], "O": [[5.6, 7.44, 10.21], [5.02, 8.22, 5.13], [6.63, 10.11, 9.72], [8.14, 3.48, 1.73], [3.88, 10.45, 6.88], [9.61, 1.11, 6.02], [0.68, 7.82, 2.09], [0.76, 10.04, 0.67], [5.65, 3.19, 3.67], [1.41, 3.78, 9.92], [2.62, 6.16, 10.57], [10.34, 7.71, 10.24], [2.7, 4.45, 1.91], [9.92, 4.84, 8.94], [4.72, 2.48, 1.58], [0.24, 5.59, 1.14], [4.8, 10.4, 1.78], [6.07, 4.57, 7.38], [1.64, 7.12, 8.54], [3.64, 6.64, 3.25], [0.05, 3.0, 1.61], [9.38, 2.0, 10.13], [8.0, 8.28, 0.26], [7.63, 9.69, 5.01], [0.27, 9.93, 5.03], [1.57, 9.66, 7.18], [3.06, 2.17, 7.91], [7.74, 6.63, 8.03], [6.77, 3.06, 9.33], [2.74, 3.47, 4.26], [0.78, 3.14, 6.88], [10.59, 3.99, 4.06], [4.0, 7.08, 7.59], [3.38, 8.26, 1.25], [9.97, 7.18, 4.57], [4.42, 10.51, 4.35], [8.33, 6.33, 2.4], [6.32, 8.3, 2.41], [6.41, 1.24, 5.06], [8.9, 10.46, 0.79], [2.85, 1.12, 10.36], [6.39, 8.76, 7.38], [3.16, 9.48, 9.73], [2.4, 1.37, 2.12], [10.07, 1.17, 3.21], [2.33, 9.4, 3.4], [0.36, 5.89, 6.58], [1.94, 1.32, 5.25], [1.86, 7.79, 5.27], [8.45, 4.74, 6.33], [4.46, 3.66, 10.05], [9.54, 8.4, 7.36], [0.6, 0.84, 8.46], [4.58, 2.85, 6.13], [8.79, 10.42, 8.44], [7.52, 7.0, 5.38], [5.57, 5.16, 1.7], [8.82, 2.76, 7.81], [2.82, 4.91, 6.57], [7.42, 5.18, 10.47], [9.5, 9.11, 2.91], [6.98, 1.41, 0.38], [5.44, 5.35, 4.95], [6.15, 1.15, 7.69], [8.2, 2.82, 4.6], [7.17, 0.59, 2.67]], "Sc": [[9.12, 1.71, 1.36], [5.02, 2.9, 8.19], [7.97, 7.97, 3.75], [2.26, 6.49, 1.73]], "Ta": [[0.46, 8.45, 3.9], [2.64, 3.02, 6.14], [10.06, 8.9, 0.93], [2.07, 6.62, 6.79]], "Zr": [[4.28, 4.67, 3.27], [5.79, 10.31, 6.15], [3.71, 7.56, 9.64], [7.82, 8.6, 8.8], [0.59, 5.89, 9.92], [6.79, 6.61, 0.95], [6.29, 3.42, 0.59], [9.65, 4.69, 2.35], [5.77, 6.81, 6.44], [10.36, 10.29, 7.11], [6.82, 10.03, 0.95], [6.44, 3.56, 5.47], [2.75, 10.32, 1.0], [9.71, 3.24, 5.88], [7.87, 4.59, 8.53], [8.42, 0.69, 4.38], [2.59, 0.24, 8.46], [2.95, 3.03, 0.43], [1.04, 2.34, 3.21], [0.0, 2.76, 8.92]]}}, "density": {"method": "The volume that VASP's r²SCAN+rVV10 gave after the learned potential's quench.", "known_error": "It was 4% from the measured density (root mean square) in 45 oxide glasses and dense films.", "g_per_cm3": 6.27}, "thermal_conductivity": {"method": "Calculated by the harmonic theory of Allen and Feldman, in r²SCAN+rVV10 without spin, by our plane-wave PAW DFT code. That relaxed the cell's atoms again at its volume, to 0.003 eV/Å, and found its force constants by perturbation theory, at 500 eV and Γ. They were interpolated to 4×4×4 wavevectors, with the long-ranged forces of the Born charges. A mode's diffusivity sums its couplings to the others by the heat flux, and we gave that sum's delta function a Gaussian's standard deviation of 1.1 meV, which is four spacings of the lower half of the modes. The modes have Bose–Einstein statistics, and the structure is frozen at every temperature. Anharmonicity, the long free paths of sound waves, any electrons' heat and a film's interfaces are left out.", "known_error": "It usually reads low, and it failed its check on films. For about 55 bulk oxide glasses at room temperature, it gave a median 0.8 of the measured value, and 0.65 to 1.1 for eight in ten. About a quarter of those were measured as diffusivities, which we multiplied by our own heat capacities. For 19 oxide and nitride films the median was 0.8 too, but that range was 0.5 to 1.6, and it predicted the changes between one laboratory's films no better than assuming none. In–Zn and In–Ga–Zn oxides read 0.45 to 0.75, and no oxide of Hf or Zr could be checked. Other temperatures are nearly unchecked, and the cold values can be much lower still, as Si₃N₄'s was at 100 K.", "at_300_k_w_per_m_k": 0.974, "along_x_y_and_z_at_300_k_w_per_m_k": [0.97, 0.995, 0.957], "by_temperature_w_per_m_k": {"100 K": 0.457, "150 K": 0.657, "200 K": 0.801, "250 K": 0.903, "300 K": 0.974, "400 K": 1.06, "500 K": 1.11, "600 K": 1.14}}, "dielectric_response": {"method": "Perturbation theory in r²SCAN+rVV10 by our DFT code, on a shifted 2×2×2 mesh, with the ions' part from the harmonic modes at Γ. One soft mode can dominate that part in a cell.", "known_error": "These weren't themselves checked against measurements. In 356 oxide cells both constants were a median 2% above those of a method in VASP, whose static constant erred by about 25% against measured oxides. That one was 1.6 to 1.8 times too high for five of nine films with much La or Zr, and only 0.4 to 0.6 of the four highest measured constants, those of Nb₂O₅, SrTa₂O₆, LaLuO₃ and a bismuth borate.", "electronic_dielectric_constant": 4.61, "static_dielectric_constant": 21.4, "mean_born_charges_e": {"Hf": 5.03, "O": -2.58, "Sc": 3.74, "Ta": 6.06, "Zr": 5.28}}, "run_times": ["r²SCAN+rVV10 relaxation, perturbation theory with a field and Allen–Feldman sums in our DFT code (99 atoms): 586 s on 16 vCPUs (AMD EPYC)."]}